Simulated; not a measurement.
{"formula": "Ag2OsBr6", "space_group": "R-3", "property": "magnetic ground state among collinear orders", "method": {"name": "r²SCAN+rVV10", "program": "dft", "known_error": "On insulators without a U in our tests, it told rightly whether a magnet has a net moment or is an antiferromagnet in 124 of 135, missed measured ordered moments by 0.4 μB on average, and gave an order to 9 of 22 that really have none. Its competing phases and elements may have used any of our builds. Put on one zero, their energies agreed within 0.13 meV per atom in nine of ten, but about one magnetic run in fifty ended in another state."}, "notes": ["The moments are spins alone, and a site's is that within a sphere whose radius is about 0.4 of its atom's shortest bond. That holds only a third to three quarters of a 4d or 5d ion's spin.", "The values with spin–orbit coupling rest on a further run, with no atom moved and the spins started along c. All the others leave it out.", "Without a U, the gap in r²SCAN+rVV10 of a compound with moments on an open d shell can be several times too narrow.", "The magnetic orders were compared without spin–orbit coupling, which is strong on Os, and can change which is lowest."], "caution": "Some of these results are doubtful; see the notes after them.", "structure": {"cell": {"a": 6.862, "c": 17.364}, "sites": [["Ag", "6c", 0, 0, 0.3075], ["Os", "3a", 0, 0, 0], ["Br", "18f", 0.0307, 0.3104, 0.0829]], "relaxed_in": "r²SCAN+rVV10", "starting_structure": "a calculated one, made by putting other elements into a structure from the Materials Project or the Crystallography Open Database and relaxing it with the learned potential PET-OMat"}, "values": {"magnetic_order": "antiferromagnetic", "kind_of_order_is_decided_in_this_method": true, "net_moment_μB_per_formula_unit": 0.0, "site_moments_μB": {"Os": [1.14, -1.14], "Br": [0.03, -0.03]}, "with_spin_orbit": {"sizes_of_spin_moments_μB": {"Os": 1.02}}, "without_it_on_the_same_k_points": {"sizes_of_spin_moments_μB": {"Os": 1.14}}, "list_of_orders": [{"order": "spins opposed in none of the Os–Os pairs at 6.86 Å and all at 7.00 Å", "energy_meV_per_magnetic_atom": -3.1}, {"order": "the ground state's order (spins opposed in 2/3 of the Os–Os pairs at 6.86 Å and 2/3 at 7.00 Å)", "energy_meV_per_magnetic_atom": -0.6}, {"order": "parallel spins", "energy_meV_per_magnetic_atom": 0}, {"order": "spins opposed in 2/3 of the Os–Os pairs at 6.86 Å and 1/3 at 7.00 Å", "energy_meV_per_magnetic_atom": 6.2}]}, "ground_state": {"method": "r²SCAN+rVV10", "program": "dft", "energy_above_hull_meV_per_atom": 2}, "notes_on_the_results": {"notes": ["By their coarse meshes of k-points, the list's energies can be several meV off.", "The crystal's relaxation moved far from the starting structure.", "Spins are opposed in 2/3 of the Os–Os pairs at 6.86 Å and in 2/3 at 7.01 Å. The spins form alternating (012) layers, 4.9 Å apart. With its spins parallel, the net moment is 2.00 μB per formula unit, which counts the spin outside the spheres too.", "This is the lowest state found from 18 collinear starts. The list's distances and energies, per Os, are from rougher runs with fewer k-points, on the structure relaxed from parallel spins. With the two compared states relaxed and with the full k-points, this state lies 8.2 meV per Os below parallel spins. The order that is lowest in the list has no final run to set against this one, so the pattern of the opposed spins is in doubt. The list leaves out the state without moments, which lies at +273.", "The starting structure's symmetry leaves electrons in a partly filled degenerate level, which this order's lower symmetry splits. Parallel spins weren't found with the same distortion, so the small difference between the two may hold more than a coupling of the spins.", "In its magnetic order, a distortion strains the crystal by up to 0.5% and shifts atoms by up to 0.04 Å, which is averaged out in the structure that is given."]}}